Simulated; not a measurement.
{"formula": "SrCeVO4", "space_group": "I4mm", "property": "relaxed structure and formation energy", "method": {"name": "r²SCAN+U (U = 1 eV on Ce and 1 eV on V)", "program": "dft", "known_error": "On oxides and halides of Ce and uranium in our tests, it missed measured formation enthalpies by 0.04 eV per atom on average."}, "notes": ["A learned potential took the relaxation's first steps, and DFT finished it. No distortion of lower symmetry was looked for, except any that an order of spins or orbitals brings, so the crystal may be unstable against one.", "The hull is built from a list of measured and predicted phases of these elements, in the same method. Most of those were relaxed by a learned potential and then loosely by DFT, which in a few left the potential's cell as it was.", "The energies of the metals with a U, and of O₂, F₂ and Cl₂, each have a shift that is fitted to measured formation enthalpies.", "A label such as O1 counts that element's sites, in the structure's order.", "The formation energy is relative to fcc Sr (ferromagnetic in r²SCAN, unlike the real metal; the moments lower that metal by about 8 meV per Sr atom), Ce's fitted energy, V's fitted energy and O₂'s fitted energy.", "The relaxed crystal is itself among the listed phases, one from the Materials Project.", "Its gap is called direct or indirect in the zone of the magnetic cell, which is twice as large as the crystal's primitive cell and folds its bands.", "In our tests on oxides, the gap in r²SCAN with a U missed measured ones by 0.5 eV on average, and was about as often too wide as too narrow.", "r²SCAN+U can choose the wrong magnetic order, or give one to a crystal that really has none."], "structure": {"cell": {"a": 3.856, "c": 12.618}, "sites": [["Sr", "2a", 0, 0, 0], ["Ce", "2a", 0, 0, 0.2878], ["V", "2a", 0, 0, 0.6419], ["O", "2a", 0, 0, 0.469], ["O", "2a", 0, 0, 0.8091], ["O", "4b", 0, 0.5, 0.1479]], "relaxed_in": "r²SCAN+U (U = 1 eV on Ce and 1 eV on V)", "before_relaxation": {"source": "a calculated one from the Alexandria database", "space_group": "I4mm", "cell": {"a": 3.924, "c": 12.515}, "sites": [["Sr", "2a", 0, 0, 0], ["Ce", "2a", 0, 0, 0.2861], ["V", "2a", 0, 0, 0.6427], ["O", "2a", 0, 0, 0.465], ["O", "2a", 0, 0, 0.8109], ["O", "4b", 0, 0.5, 0.1516]]}}, "values": {"formation_energy_eV_per_atom": -3.203, "energy_above_hull_meV_per_atom": 7, "band_gap_eV": 0.43, "gap_is_direct": true, "least_direct_gap_eV": 0.43, "density_g_per_cm3": 6.07, "volume_Å3_per_atom": 13.4, "magnetic_order": "antiferromagnetic", "kind_of_order_is_decided_in_this_method": true, "net_moment_μB_per_formula_unit": 0.0, "dimensions_of_bonding": 3, "is_polar": true, "nearest_neighbours_Å": {"V–O": 1.93, "Ce–O": 2.29, "Sr–O": 2.41}, "neighbours": {"Sr": "9 O (1 at 2.41, 4 at 2.68 and 4 at 2.75 Å)", "Ce": "9 O (1 at 2.29, 4 at 2.61 and 4 at 2.74 Å)", "V": "6 O (4 at 1.93, 1 at 2.11 and 1 at 2.18 Å) [VO₆ octahedron, uneven bonds]", "O1": "1 V at 2.18 Å, 1 Ce at 2.29 Å and 4 Sr at 2.75 Å", "O2": "1 V at 2.11 Å, 1 Sr at 2.41 Å and 4 Ce at 2.74 Å", "O3": "2 V at 1.93 Å (175° apart), 2 Ce at 2.61 Å and 2 Sr at 2.68 Å"}, "shortest_distances_of_other_pairs_Å": {"Sr–V": 3.26, "Ce–V": 3.29, "Sr–Ce": 3.63, "Sr–Sr": 3.86, "Ce–Ce": 3.86, "V–V": 3.86}, "lowest_mixture_of_other_formulas": [{"formula": "CeVO3", "space_group": "P2_1/c", "share_of_atoms": 0.714, "formation_energy_eV_per_atom": -3.247, "structure_is_from": "the Materials Project"}, {"formula": "SrO", "space_group": "Fm-3m", "share_of_atoms": 0.286, "formation_energy_eV_per_atom": -3.05, "structure_is_from": "the Materials Project"}], "energy_above_that_mixture_meV_per_atom": -12}, "notes_on_the_results": {"notes": ["Through its 9 O, Sr shares faces with 4 Sr, 1 Ce and 4 V, edges with 4 Ce, and corners with 4 Sr, 4 Ce and 1 V. Through its 9 O, Ce shares faces with 1 Sr, 4 Ce and 4 V, edges with 4 Sr, and corners with 4 Sr, 4 Ce and 1 V. Through its 6 O, V shares faces with 4 Sr and 4 Ce, and corners with 1 Sr, 1 Ce and 4 V (V–O–V 175°).", "The crystal lies 7 meV per atom above another structure of this formula, one built by analogy with a form of SrLaVO₄, in space group Aem2. That structure has a formation energy of −3.210 eV per atom and 13.5 Å³ per atom, and is listed with 14 atoms in its primitive cell. On its own mesh of k-points, that structure's gap is 0.7 eV in r²SCAN+U (a full calculation may find another magnetic order, and a gap that differs by about 1 eV).", "An order of the f orbitals strains the crystal by up to 0.4% and shifts atoms by up to 0.05 Å, which is averaged out in the structure that is given. Before that averaging, Ce has 9 O (1 at 2.29 and 8 at 2.58 to 2.83 Å).", "Occupations of the f and d shells' natural orbitals, out of 1 for each spin, with U = 1 eV on Ce and 1 eV on V: Ce, majority 0.99, 0.03 × 2, 0.02 × 2, 0.01 × 2 and minority 0.02 × 4, 0.01 × 3; V, majority 0.97 × 2, 0.28, 0.22, 0.16 and minority 0.24, 0.20, 0.12, 0.10 × 2.", "The electrons with a U may settle in several states, and this is the lowest that a search found in this cell. The orbitals with a U have less symmetry than the starting structure, and the atoms were free to follow. The moment on Ce is the spin alone, without the orbital moment, which opposes the spin and is usually larger."]}, "run_times": {"relaxation_and_ground_state": ["The learned potential PET-OMat, first guess at the structure, which DFT may not use (7 atoms): 10 s on 4 vCPUs (AMD EPYC).", "r²SCAN+U single point, 13 runs: from 19 s (14 atoms, 36 k-points, spin-polarised, light settings) to 2.9 min (7 atoms, 120 k-points, spin-polarised) on 4 vCPUs (Intel Xeon), summing to 13 min.", "r²SCAN+U single point, 10 runs (14 atoms, 120 k-points, spin-polarised, light settings): 13 to 60 s each on 16 vCPUs (Intel Xeon), summing to 6.4 min.", "r²SCAN+U search for the lowest filling of the orbitals, 3 runs (spin-polarised, light settings): from 35 s (14 atoms, 18 k-points) to 3.0 min (7 atoms, 32 k-points) on 4 vCPUs (Intel Xeon), summing to 4.7 min.", "r²SCAN+U relaxation, 6 runs (spin-polarised): from 1.8 min (14 atoms, 200 k-points, 2 steps) to 11 min (7 atoms, 1,125 k-points, 11 steps) on 16 vCPUs (Intel Xeon), summing to 34 min.", "r²SCAN+U single point with band energies, 2 runs (14 atoms, 200 k-points, spin-polarised): 45 s (bands at 22 k-points) and 81 s (bands at 191 k-points) on 16 vCPUs (Intel Xeon).", "Together these used 12 vCPU-hours."]}}